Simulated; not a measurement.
{"formula": "Ca5ZnGa4", "space_group": "P4/mmm", "property": "orbital make-up of the electronic states", "method": {"name": "r²SCAN, with Löwdin's projections of the states", "program": "our DFT code", "known_error": "In our tests on 61 crystals, our DFT code and VASP agreed within 0.05 eV on a centre and 1 point on a share nine times in ten, but another choice of orbitals often changes a share by 10 to 60% of itself, and typically moves a centre by 0.1 eV, or by 0.3 for an early metal's d and 0.7 for a metal's p."}, "notes": ["Our DFT code projects the states on free atoms' orbitals, made orthogonal by Löwdin's method, and our own script averages over energy, so counts and shares are approximate.", "A shell's centre is the mean energy of the middle 80% of its filled states, over all its element's atoms, and its marks are the means around their 10% and 90% points. Its count includes its share of the bonds, so a formally empty shell has one too.", "In our tests against measurement (in arXiv:1505.05245 and arXiv:2007.11150), r²SCAN put the d states of Zn and Cd 1.6 to 3.2 eV too high.", "Energies are from the Fermi level, and states are counted down to −17 eV. A shell may have gaps between its marks, so its centre is a mean and needn't be a level. Weight in a distant band can pull a mark far out, and the centre too.", "Densities of states are of both spins, and are converged to about 5%, except beside narrow peaks and in dips. Those at the Fermi level are averaged over about 0.1 eV, so beside a steep edge they take in its tail.", "The rest of the states lies in shells that aren't named, such as most elements' outer s, or in no orbital, as between the atoms. Most metals' empty p shells aren't projected on, so their neighbours' counts and shares take in part of that weight.", "The empty d shell of Ca is projected on for the shares, and not for the counts.", "The d shell of Ca is wide enough to take in part of the neighbours' states, so its weight at the Fermi level can be too high."], "values": {"filled_shells": {"Zn 3d": {"electrons_per_atom": 10.0, "centre_eV": -7.23, "lower_mark_eV": -7.3, "upper_mark_eV": -7.2}, "Ga 4s": {"electrons_per_atom": 1.6, "centre_eV": -5.84, "lower_mark_eV": -7.1, "upper_mark_eV": -3.1}, "Ga 4p": {"electrons_per_atom": 2.7, "centre_eV": -1.44, "lower_mark_eV": -4.1, "upper_mark_eV": -0.4}}, "states_at_the_fermi_level_per_eV_per_atom": 0.46, "mean_states_per_eV_per_atom_in_ranges_from_the_fermi_level": {"−1.5 to 0 eV": 0.61, "−0.3 to 0 eV": 0.46, "0 to 0.3 eV": 0.45, "0 to 1.5 eV": 0.44}, "shares_at_the_fermi_level_percent": {"Ga 4p": 46, "Ca 3d": 39, "Ga 4s": 3, "the rest": 12}, "states_at_the_fermi_level_per_eV_per_atom_of_its_element": {"Ca 3d": 0.36, "Zn 3d": 0.005, "Ga 4s": 0.038, "Ga 4p": 0.53}}, "structure": {"cell": {"a": 3.649, "c": 18.264}, "sites": [["Ca", "1a", 0, 0, 0], ["Ca", "2g", 0, 0, 0.1993], ["Ca", "2g", 0, 0, 0.3991], ["Zn", "1d", 0.5, 0.5, 0.5], ["Ga", "2h", 0.5, 0.5, 0.1], ["Ga", "2h", 0.5, 0.5, 0.299]], "relaxed_in": "r²SCAN", "starting_structure": "a calculated one from the Alexandria database"}, "ground_state": {"method": "r²SCAN", "program": "our DFT code", "energy_above_hull_meV_per_atom": 60, "magnetic_order": "none"}, "notes_on_the_results": {"notes": ["Within 1.5 eV of the Fermi level the density of states, per eV and atom and averaged over about 0.1 eV, is highest (0.80) at −1.30 eV. It stays above half of that from −1.88 to +0.53 eV, which reaches beyond those 1.5 eV. Within 1.5 eV of the Fermi level it is lowest (0.39) at +0.60 eV."]}, "run_times": {"this_property": ["Our DFT code, r²SCAN single point with density of states, 2 runs (10 atoms, 300 k-points, 1,296-point k-mesh for the density of states): 19 to 20 s each on 16 vCPUs (AMD EPYC).", "Of these, the runs added for the analysis of the shells (methods run: r²SCAN) used 5.3 vCPU-minutes.", "Of these, the runs added for the analysis of the Fermi level (methods run: r²SCAN) used 5.1 vCPU-minutes.", "A calculation may also rest on runs that weren't added for it."]}}